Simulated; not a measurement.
{"material": "amorphous SiO₂/largely crystalline HfO₂ with an oxide layer of 50% Ca and 50% Ce, at 10.9×10¹⁴ cations/cm²", "family": "thinner and thicker dipole layers between amorphous silica and largely crystalline hafnia", "design": {"dopant": "Ca", "codopant": "Ce", "share": 50, "cations": 12}, "added_cations_1e14_per_cm2": {"Ca": 5.44, "Ce": 5.44}, "method": "Learned potentials made this structure. NEP89 quenched the two films, and PET-MAD relaxed them, and then, with every mass set to 25 u, melted the middle of the stack at 5000 K, held it at 3200 K for 4.5 ps, cooled it to 1400 K in 9 ps and then to 100 K, and relaxed it. r²SCAN at 500 eV (PAW, Γ point, dipole correction) then relaxed it for up to 12 steps, towards 0.12 eV/Å. Atoms tagged 0 stayed where the potentials put them, and those tagged 2 moved as one body. The undoped stacks' and crystalline oxides' values were calculated beforehand in the DFT code, with the same PAW files. A threshold shift is the vacuum step of a blank, which is the same stack with a layer of HfO₂, less this stack's. The blank's layer has as many cations as this one. What HSE06 adds to the blank is taken from a blank with eight. No cell was tested for whether bonds still join the silica to the hafnia.", "check_against_measurements": "At this dose the method failed its check. With La, Al and Y, mean shifts from the blank were 0.37 V off, where predicting no shift gives 0.29, though the three came out in the measured order. From the stack with no layer, which wasn't the check's zero, they were 0.20 V off. The measured values were interpolated or scaled from other doses, and the other elements and quantities are unchecked at this one. No measured shift was compared for Ca. No measured shift was compared for Ce.", "limits": "There is no silicon channel, gate metal or fixed charge, and the layer was put at the interface by hand. The potentials have no explicit long-range electrostatics. PET-MAD's energies favour large dipoles more than r²SCAN's do, so it probably exaggerates differences between layers. The slab's free faces can set its gap. The melt's height is fixed by an assumed volume for each oxide, which the added thickness mostly repeats.", "note": "This is one small glass. Its step scatters from glass to glass by 0.6 to 1.2 V, depending on the layer, so only the mean of many is a prediction. A state's shares are as the DFT code divides it among the atoms, and another division would give other shares.", "zero_of_the_shifts": "The blank only adds HfO₂ to HfO₂, which should shift nothing, yet its vacuum step lies 0.41 ± 0.05 V from that of the stack with no layer, for an unknown cause. So the zero of these shifts is unsure by about that much, and those from the blank were mostly more negative than the measured ones.", "threshold_shift_of_all_cells_V": {"mean": -0.842, "standard_error": 0.06, "cells": 122, "mean_from_the_stack_with_no_layer": -0.416}, "r2SCAN": {"vacuum_step_hafnia_less_silica_eV": -1.314, "slab_gap_eV": 1.825, "highest_filled_state_shares": {"Si": 0.01, "O": 0.9, "Hf": 0.01, "Ce": 0.06, "Ca": 0.02}, "lowest_empty_state_shares": {"Si": 0.0, "O": 0.04, "Hf": 0.0, "Ce": 0.96, "Ca": 0.0}, "threshold_shift_V": -0.913, "largest_force_left_eV_per_angstrom": 0.045, "dopants": {"Ca": {"effective_coordination_number": 4.79, "oxygen_bond_angstrom": 2.325, "share_of_its_oxygens_on_Si": 0.43, "share_of_its_oxygens_on_Hf": 0.43}, "Ce": {"effective_coordination_number": 4.76, "oxygen_bond_angstrom": 2.203, "share_of_its_oxygens_on_Si": 0.39, "share_of_its_oxygens_on_Hf": 0.39}}, "Si_O_Si_bridges": 42, "oxygens_on_one_Si": 13, "O_O_bonds": 0}, "structure_from_the_learned_potentials": {"cell_angstrom": [10.5, 10.5, 31.0], "elements": "Si O O O O O O Si O Si O O Si O Si Si O O O O O O O Si O Si Si Si O Si O O Si O Si O O O Si Si O O O O O O Si Si O O O O O O Si Si O O O O O Si Si O O O O Si O Si O Si O Hf Hf O Hf Hf Hf O O Hf Hf O O Hf Hf O Hf O O O O O O O Hf O Hf Hf O O O Hf O O O O O O Hf O O Hf O O O Hf O O O Hf O O O Hf O Hf O O O O O O O Hf Hf O Hf Hf O O O O Ce Ca O O Ce Ca O O Ca Ca O O Ce O O Ca O O Ce O O O O O O Ce O O Ce Ca", "tags": "000101010101000101100110101010011100000101101001111000110010110010111110122221212221221211212122211112212211221111111222222112211121212112212111111111111111111111111111111111", "positions_angstrom": [[4.192, 7.309, 6.574], [10.113, 2.678, 7.25], [5.676, 0.878, 5.452], [8.683, 3.729, 12.281], [7.445, 2.252, 6.958], [4.361, 7.851, 12.889], [2.158, 2.069, 6.729], [4.542, 9.099, 11.906], [2.629, 6.923, 6.347], [2.368, 0.694, 12.4], [1.363, 6.406, 8.675], [4.127, 5.02, 12.593], [7.486, 5.762, 8.909], [6.693, 7.176, 8.796], [5.198, 10.013, 6.271], [8.798, 0.214, 10.066], [8.448, 8.192, 6.708], [7.656, 5.163, 10.378], [7.746, 7.485, 14.398], [10.499, 6.681, 6.307], [5.989, 3.708, 5.584], [3.673, 3.532, 10.465], [0.39, 7.872, 10.599], [3.377, 1.341, 7.524], [1.501, 8.157, 12.688], [1.363, 6.176, 7.047], [4.175, 7.899, 16.287], [5.959, 2.256, 6.334], [7.817, 10.427, 13.929], [1.162, 3.162, 7.41], [6.44, 9.789, 7.292], [8.636, 6.308, 12.449], [0.913, 6.401, 10.228], [10.198, 10.252, 10.717], [8.837, 1.728, 7.555], [5.156, 6.067, 6.215], [8.263, 9.516, 9.111], [6.666, 4.734, 7.954], [5.213, 7.354, 9.412], [8.892, 5.085, 11.437], [4.788, 8.552, 5.668], [5.608, 10.148, 12.612], [4.751, 5.967, 10.152], [4.737, 2.256, 7.434], [7.731, 0.407, 11.253], [1.644, 3.34, 8.966], [6.424, 5.077, 6.36], [7.004, 0.455, 12.66], [3.231, 1.364, 13.591], [6.698, 4.243, 14.147], [10.294, 5.273, 10.664], [8.926, 6.031, 8.225], [8.643, 1.626, 9.162], [3.774, 10.405, 6.94], [7.822, 3.22, 13.596], [9.162, 7.35, 13.604], [4.245, 7.67, 8.172], [7.83, 5.786, 5.86], [5.151, 8.57, 10.479], [1.404, 4.589, 6.724], [8.91, 2.652, 14.643], [0.317, 9.077, 11.811], [8.938, 6.659, 6.715], [8.978, 0.225, 6.943], [9.534, 8.723, 12.802], [2.813, 1.052, 9.022], [2.241, 5.86, 11.054], [2.539, 2.421, 9.957], [1.946, 1.864, 11.333], [3.689, 5.095, 11.033], [2.473, 5.751, 15.681], [8.029, 9.513, 7.5], [1.274, 0.449, 15.726], [9.46, 1.555, 25.121], [4.212, 9.388, 24.02], [0.713, 7.949, 25.544], [5.961, 1.553, 25.122], [2.433, 5.637, 17.791], [9.46, 6.804, 25.12], [4.221, 9.45, 21.9], [2.462, 8.272, 23.728], [7.71, 9.391, 24.023], [2.462, 6.801, 25.117], [3.115, 1.179, 17.694], [0.708, 5.508, 25.487], [0.711, 4.138, 24.018], [9.356, 5.978, 21.42], [7.706, 5.511, 25.494], [4.102, 8.048, 19.812], [0.681, 9.79, 21.803], [7.712, 2.703, 25.547], [3.697, 7.348, 17.758], [5.961, 3.024, 23.732], [9.551, 2.254, 20.979], [7.712, 7.952, 25.548], [4.21, 7.949, 25.546], [7.71, 4.141, 24.021], [4.149, 6.881, 21.427], [7.404, 7.661, 19.306], [5.923, 0.031, 21.348], [7.49, 6.813, 21.234], [2.461, 3.021, 23.726], [4.209, 2.7, 25.546], [2.398, 5.705, 21.414], [7.706, 0.262, 25.496], [9.449, 0.302, 23.536], [7.775, 9.685, 21.906], [6.852, 0.609, 16.388], [0.714, 2.7, 25.545], [2.457, 0.297, 23.535], [2.699, 0.337, 21.409], [4.42, 1.318, 20.948], [4.098, 4.407, 21.899], [0.584, 3.352, 20.109], [2.247, 4.509, 19.74], [0.744, 8.556, 17.97], [7.86, 9.034, 17.859], [0.712, 9.388, 24.019], [9.46, 8.276, 23.732], [5.956, 0.3, 23.536], [0.708, 0.258, 25.489], [4.211, 4.138, 24.019], [2.458, 5.547, 23.534], [7.66, 4.387, 21.924], [7.297, 1.269, 20.396], [5.961, 6.801, 25.12], [5.955, 5.55, 23.534], [5.778, 5.51, 21.326], [1.75, 1.723, 20.379], [2.94, 8.404, 15.366], [4.212, 0.258, 25.491], [9.395, 4.631, 19.928], [5.962, 8.274, 23.732], [5.88, 9.197, 19.803], [9.449, 5.551, 23.535], [7.803, 3.274, 20.183], [9.366, 0.337, 21.394], [9.461, 3.025, 23.732], [2.461, 1.552, 25.119], [0.709, 8.413, 20.036], [4.211, 5.507, 25.49], [2.561, 9.553, 19.843], [5.978, 4.068, 19.895], [0.745, 4.412, 21.914], [9.955, 0.458, 14.755], [5.976, 6.31, 13.522], [5.283, 6.882, 15.67], [0.653, 6.981, 21.598], [1.213, 0.685, 17.981], [9.612, 3.572, 16.812], [0.389, 5.574, 17.434], [9.318, 9.192, 15.703], [3.893, 2.874, 19.319], [4.72, 3.062, 13.407], [2.255, 6.974, 19.681], [9.897, 10.237, 19.58], [7.971, 0.71, 18.108], [10.328, 6.77, 14.566], [6.743, 2.052, 12.981], [3.461, 0.237, 15.594], [7.835, 6.465, 17.71], [9.646, 1.186, 16.928], [9.83, 7.356, 16.986], [0.947, 10.49, 12.807], [4.962, 9.298, 16.568], [3.245, 10.044, 11.632], [9.433, 7.434, 19.75], [7.901, 2.977, 18.193], [3.889, 4.372, 17.619], [2.293, 6.806, 13.93], [0.681, 2.844, 18.198], [5.632, 6.617, 19.402], [6.99, 9.107, 15.678], [5.902, 5.266, 17.473]]}, "structure_after_r2SCAN": {"cell_angstrom": [10.5, 10.5, 31.0], "elements": "Si O O O O O O Si O Si O O Si O Si Si O O O O O O O Si O Si Si Si O Si O O Si O Si O O O Si Si O O O O O O Si Si O O O O O O Si Si O O O O O Si Si O O O O Si O Si O Si O Hf Hf O Hf Hf Hf O O Hf Hf O O Hf Hf O Hf O O O O O O O Hf O Hf Hf O O O Hf O O O O O O Hf O O Hf O O O Hf O O O Hf O O O Hf O Hf O O O O O O O Hf Hf O Hf Hf O O O O Ce Ca O O Ce Ca O O Ca Ca O O Ce O O Ca O O Ce O O O O O O Ce O O Ce Ca", "tags": "000101010101000101100110101010011100000101101001111000110010110010111110122221212221221211212122211112212211221111111222222112211121212112212111111111111111111111111111111111", "positions_angstrom": [[4.192, 7.309, 6.574], [10.113, 2.678, 7.25], [5.676, 0.878, 5.452], [8.694, 3.722, 12.245], [7.445, 2.252, 6.958], [4.36, 7.855, 12.864], [2.158, 2.069, 6.729], [4.539, 9.105, 11.89], [2.629, 6.923, 6.347], [2.355, 0.692, 12.391], [1.363, 6.406, 8.675], [4.096, 5.044, 12.588], [7.486, 5.762, 8.909], [6.693, 7.176, 8.796], [5.198, 10.013, 6.271], [8.8, 0.217, 10.048], [8.448, 8.192, 6.708], [7.641, 5.162, 10.376], [7.709, 7.474, 14.386], [10.499, 6.681, 6.307], [5.989, 3.708, 5.584], [3.664, 3.539, 10.481], [0.305, 7.852, 10.566], [3.377, 1.341, 7.524], [1.49, 8.206, 12.592], [1.363, 6.176, 7.047], [4.079, 7.968, 16.246], [5.959, 2.256, 6.334], [7.829, 10.452, 13.868], [1.162, 3.162, 7.41], [6.44, 9.789, 7.292], [8.644, 6.312, 12.424], [0.885, 6.398, 10.216], [10.206, 10.268, 10.694], [8.837, 1.728, 7.555], [5.156, 6.067, 6.215], [8.263, 9.516, 9.111], [6.666, 4.734, 7.954], [5.213, 7.354, 9.412], [8.887, 5.088, 11.417], [4.788, 8.552, 5.668], [5.609, 10.14, 12.619], [4.739, 5.971, 10.146], [4.737, 2.256, 7.434], [7.71, 0.382, 11.21], [1.644, 3.34, 8.966], [6.424, 5.077, 6.36], [6.997, 0.458, 12.612], [3.216, 1.373, 13.576], [6.671, 4.232, 14.07], [10.291, 5.245, 10.642], [8.926, 6.031, 8.225], [8.643, 1.626, 9.162], [3.774, 10.405, 6.94], [7.802, 3.216, 13.534], [9.123, 7.372, 13.577], [4.245, 7.67, 8.172], [7.83, 5.786, 5.86], [5.155, 8.585, 10.465], [1.404, 4.589, 6.724], [8.879, 2.651, 14.585], [0.285, 9.072, 11.772], [8.938, 6.659, 6.715], [8.978, 0.225, 6.943], [9.503, 8.743, 12.774], [2.813, 1.052, 9.022], [2.221, 5.876, 11.041], [2.536, 2.422, 9.955], [1.934, 1.867, 11.326], [3.668, 5.117, 11.029], [2.376, 5.896, 15.69], [8.029, 9.513, 7.5], [1.243, 0.477, 15.733], [9.214, 1.656, 25.031], [3.966, 9.49, 23.93], [0.467, 8.051, 25.454], [5.715, 1.654, 25.031], [2.265, 5.76, 17.749], [9.214, 6.906, 25.03], [3.992, 9.532, 21.794], [2.216, 8.373, 23.637], [7.464, 9.492, 23.933], [2.215, 6.902, 25.027], [3.007, 1.277, 17.724], [0.462, 5.61, 25.396], [0.465, 4.239, 23.928], [9.142, 6.057, 21.333], [7.46, 5.612, 25.403], [3.894, 8.16, 19.76], [0.445, 9.88, 21.729], [7.466, 2.805, 25.457], [3.5, 7.49, 17.701], [5.715, 3.125, 23.642], [9.32, 2.333, 20.895], [7.466, 8.054, 25.458], [3.964, 8.051, 25.456], [7.463, 4.242, 23.931], [3.935, 6.969, 21.36], [7.189, 7.763, 19.227], [5.697, 0.128, 21.256], [7.266, 6.89, 21.156], [2.215, 3.122, 23.636], [3.963, 2.802, 25.456], [2.174, 5.802, 21.338], [7.46, 0.363, 25.406], [9.203, 0.403, 23.446], [7.539, 9.784, 21.814], [6.685, 0.695, 16.245], [0.467, 2.801, 25.455], [2.21, 0.398, 23.445], [2.475, 0.432, 21.336], [4.196, 1.422, 20.923], [3.869, 4.488, 21.796], [0.359, 3.441, 20.028], [1.998, 4.613, 19.67], [0.561, 8.579, 17.916], [7.645, 9.122, 17.745], [0.465, 9.489, 23.929], [9.214, 8.377, 23.642], [5.71, 0.402, 23.446], [0.462, 0.36, 25.398], [3.965, 4.24, 23.928], [2.211, 5.648, 23.444], [7.422, 4.454, 21.832], [7.071, 1.349, 20.267], [5.715, 6.903, 25.03], [5.709, 5.651, 23.444], [5.556, 5.604, 21.234], [1.532, 1.832, 20.34], [2.918, 8.51, 15.251], [3.965, 0.36, 25.401], [9.169, 4.717, 19.834], [5.716, 8.376, 23.642], [5.667, 9.302, 19.717], [9.202, 5.652, 23.445], [7.592, 3.355, 20.091], [9.14, 0.42, 21.304], [9.214, 3.127, 23.642], [2.215, 1.653, 25.028], [0.485, 8.494, 19.975], [3.964, 5.609, 25.4], [2.316, 9.669, 19.762], [5.781, 4.171, 19.785], [0.492, 4.515, 21.828], [9.939, 0.454, 14.701], [5.922, 6.303, 13.556], [5.187, 6.932, 15.663], [0.432, 7.074, 21.53], [1.087, 0.737, 17.939], [9.468, 3.619, 16.706], [0.232, 5.611, 17.356], [9.224, 9.212, 15.662], [3.679, 3.001, 19.336], [4.705, 3.031, 13.23], [2.059, 7.079, 19.631], [9.69, 10.311, 19.498], [7.797, 0.809, 17.998], [10.299, 6.812, 14.531], [6.739, 2.053, 12.898], [3.45, 0.362, 15.639], [7.656, 6.53, 17.692], [9.524, 1.198, 16.831], [9.654, 7.385, 16.918], [0.925, 10.516, 12.796], [4.892, 9.345, 16.551], [3.258, 10.07, 11.612], [9.21, 7.531, 19.7], [7.715, 3.056, 18.088], [3.716, 4.499, 17.643], [2.273, 6.872, 13.884], [0.453, 2.87, 18.145], [5.417, 6.725, 19.337], [6.877, 9.181, 15.571], [5.779, 5.254, 17.495]]}, "run_times": ["melt and quench of 2 cells with the learned potential PET-MAD, 64 runs (174 atoms): 2,897 to 6,172 s each on 4 vCPUs (AMD EPYC, Intel Xeon).", "r²SCAN relaxation, 128 runs (174 atoms): 492 to 6,508 s each on 16 vCPUs (AMD EPYC, Intel Xeon).", "HSE06 single point, 3 runs (174 atoms): 1,021 to 1,399 s each on 16 vCPUs (Intel Xeon)."]}